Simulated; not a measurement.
{"series": "Ions by the loss of tBu from Al(tBu)X, in the gas", "what_changes": "the ligand X", "about": "These values are gathered from the members' own records, and the series may have further members that aren't given here. A pair of members is compared in the methods that have both. The methods disagree on it if two put it in opposite orders, each by more than any stated margin, and it's otherwise too close to tell if one is within that margin. Signs are counted likewise. A percentage is null where the mean size is within the margin. Agreement between methods doesn't show that they're right.", "quantities": [{"quantity": "the threshold at 0 K of dissociative attachment, with the electron on what is lost, in eV", "methods_and_checks": ["A threshold is the least energy that an electron has to bring for the parts at rest, with no barrier or resonance calculated, and a negative one means that the step gives out energy. Single points in PySCF, in a triple-zeta basis with diffuse functions (quadruple zeta for CCSD(T)), on ωB97X-D3(BJ) structures, with a shared spin–orbit shift and, unless the value is vertical, zero-point energy. A member may never have been made. Each ion has the lowest form that any start reached. Other isomers weren't searched for, and may lie lower. Thresholds of attachment aren't checked against measurements."], "members": [{"member": "e⁻ + AlH(tBu) → AlH + tBu⁻ (X = H)", "ωB97M-V": 1.41, "PBE0-D3(BJ)": 1.69, "r²SCAN-D4": 1.7, "B2GP-PLYP-D3(BJ)": 1.57, "CCSD(T)": 1.42}, {"member": "e⁻ + AlMe(tBu) → AlMe + tBu⁻ (X = Me)", "ωB97M-V": 1.34, "PBE0-D3(BJ)": 1.59, "r²SCAN-D4": 1.6, "B2GP-PLYP-D3(BJ)": 1.48, "CCSD(T)": 1.34}, {"member": "e⁻ + Al(tBu)2 → Al(tBu) + tBu⁻ (X = tBu, tert-butyl)", "ωB97M-V": 1.37, "PBE0-D3(BJ)": 1.58, "r²SCAN-D4": 1.61, "B2GP-PLYP-D3(BJ)": 1.47, "CCSD(T)": 1.38}], "agreement": {"margin": 0.05, "all methods": {"on_each_member's_sign": {"agree": 3, "disagree": 0}, "on_each_pair's_order": {"agree": 1, "disagree": 0, "too_close_to_tell": 2}}, "PBE0-D3(BJ) against ωB97M-V": {"on_each_member's_sign": {"agree": 3, "disagree": 0}, "on_each_pair's_order": {"agree": 1, "disagree": 0, "too_close_to_tell": 2}, "mean_difference": 0.247, "mean_absolute_difference_as_percent_of_the_mean_size": 18.0, "mean_absolute_difference_in_changes_between_members_as_percent_of_their_mean_size": null}, "r²SCAN-D4 against ωB97M-V": {"on_each_member's_sign": {"agree": 3, "disagree": 0}, "on_each_pair's_order": {"agree": 1, "disagree": 0, "too_close_to_tell": 2}, "mean_difference": 0.263, "mean_absolute_difference_as_percent_of_the_mean_size": 19.2, "mean_absolute_difference_in_changes_between_members_as_percent_of_their_mean_size": null}, "B2GP-PLYP-D3(BJ) against ωB97M-V": {"on_each_member's_sign": {"agree": 3, "disagree": 0}, "on_each_pair's_order": {"agree": 1, "disagree": 0, "too_close_to_tell": 2}, "mean_difference": 0.133, "mean_absolute_difference_as_percent_of_the_mean_size": 9.7, "mean_absolute_difference_in_changes_between_members_as_percent_of_their_mean_size": null}, "CCSD(T) against ωB97M-V": {"on_each_member's_sign": {"agree": 3, "disagree": 0}, "on_each_pair's_order": {"agree": 1, "disagree": 0, "too_close_to_tell": 2}, "mean_difference": 0.00667, "mean_absolute_difference_as_percent_of_the_mean_size": 0.5, "mean_absolute_difference_in_changes_between_members_as_percent_of_their_mean_size": null}}}, {"quantity": "the threshold at 0 K of dissociative ionisation, in eV", "methods_and_checks": ["A threshold is the least energy that an electron has to bring for the parts at rest, with no barrier or resonance calculated, and a negative one means that the step gives out energy. Single points in PySCF, in a triple-zeta basis with diffuse functions (quadruple zeta for CCSD(T)), on ωB97X-D3(BJ) structures, with a shared spin–orbit shift and, unless the value is vertical, zero-point energy. A member may never have been made. Each ion has the lowest form that any start reached. Other isomers weren't searched for, and may lie lower. The check that follows covers only the members that are marked as within it. On 16 measured thresholds of dissociative ionisation (of halomethanes, three hydrides and three carbonyls), ωB97M-V is off by a mean of 0.25 eV (2.1%), which passes the limit of 3% that was set beforehand, as do its trends."], "members": [{"member": "e⁻ + AlH(tBu) → AlH⁺ + tBu + 2 e⁻ (X = H)", "ωB97M-V": 9.47, "PBE0-D3(BJ)": 9.57, "r²SCAN-D4": 9.48, "B2GP-PLYP-D3(BJ)": 9.54, "CCSD(T)": 9.7}, {"member": "e⁻ + AlMe(tBu) → AlMe⁺ + tBu + 2 e⁻ (X = Me)", "ωB97M-V": 8.93, "PBE0-D3(BJ)": 8.99, "r²SCAN-D4": 8.93, "B2GP-PLYP-D3(BJ)": 9.01, "CCSD(T)": 9.18}, {"member": "e⁻ + Al(tBu)2 → Al(tBu)⁺ + tBu + 2 e⁻ (X = tBu, tert-butyl)", "ωB97M-V": 8.14, "PBE0-D3(BJ)": 8.17, "r²SCAN-D4": 8.15, "B2GP-PLYP-D3(BJ)": 8.25, "CCSD(T)": 8.48}], "agreement": {"margin": 0.05, "all methods": {"on_each_member's_sign": {"agree": 3, "disagree": 0}, "on_each_pair's_order": {"agree": 3, "disagree": 0}}, "PBE0-D3(BJ) against ωB97M-V": {"on_each_member's_sign": {"agree": 3, "disagree": 0}, "on_each_pair's_order": {"agree": 3, "disagree": 0}, "mean_difference": 0.0633, "mean_absolute_difference_as_percent_of_the_mean_size": 0.7, "mean_absolute_difference_in_changes_between_members_as_percent_of_their_mean_size": 5.3}, "r²SCAN-D4 against ωB97M-V": {"on_each_member's_sign": {"agree": 3, "disagree": 0}, "on_each_pair's_order": {"agree": 3, "disagree": 0}, "mean_difference": 0.00667, "mean_absolute_difference_as_percent_of_the_mean_size": 0.1, "mean_absolute_difference_in_changes_between_members_as_percent_of_their_mean_size": 0.8}, "B2GP-PLYP-D3(BJ) against ωB97M-V": {"on_each_member's_sign": {"agree": 3, "disagree": 0}, "on_each_pair's_order": {"agree": 3, "disagree": 0}, "mean_difference": 0.0867, "mean_absolute_difference_as_percent_of_the_mean_size": 1.0, "mean_absolute_difference_in_changes_between_members_as_percent_of_their_mean_size": 3.0}, "CCSD(T) against ωB97M-V": {"on_each_member's_sign": {"agree": 3, "disagree": 0}, "on_each_pair's_order": {"agree": 3, "disagree": 0}, "mean_difference": 0.273, "mean_absolute_difference_as_percent_of_the_mean_size": 3.1, "mean_absolute_difference_in_changes_between_members_as_percent_of_their_mean_size": 8.3}}}]}